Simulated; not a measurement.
{"series": "Si_S in monolayer WS₂", "what_changes": "the biaxial strain", "about": "These values are gathered from the members' own records, and the series may have further members that aren't given here. A pair of members is compared in the methods that have both. The methods disagree on it if two put it in opposite orders, each by more than any stated margin, and it's otherwise too close to tell if one is within that margin. Signs are counted likewise. A percentage is null where the mean size is within the margin. Agreement between methods doesn't show that they're right.", "quantities": [{"quantity": "the neutral defect's formation energy, with every element from its own phase, in eV", "methods_and_checks": ["Plane-wave DFT, of single defects or pairs in free-standing monolayers, in cells of 72 to 252 sites at Γ, with no spin–orbit coupling. Each charge's lowest shape and spin was searched for, and charged cells are corrected to a lone defect. HSE06, r²SCAN+rVV10 and rev-vdW-DF2 are relaxed on their own lattices. The screened hybrid, whose exact exchange follows the sheet's screening, is a single point on HSE06's structure. X_Y is X on a site of Y, v a vacancy, ad an adatom and i an interstitial. The levels missed their lab check, by about 15% of the gap against 12 that were measured on substrates, and ordered those no better than chance. HSE06's type of doping was right in 24 of 26 cases. No formation energy was checked against a measurement."], "members": [{"member": "-2%", "HSE06": 4.15, "r²SCAN+rVV10": 4.18, "rev-vdW-DF2": 3.89}, {"member": "0%", "note": "At the charge 0, r²SCAN+rVV10 has another shape or spin than HSE06, and rev-vdW-DF2 starts from that.", "HSE06": 4.14, "r²SCAN+rVV10": 4.15, "rev-vdW-DF2": 3.98}, {"member": "+2%", "HSE06": 3.71, "r²SCAN+rVV10": 3.75, "rev-vdW-DF2": 3.55}, {"member": "+4%", "HSE06": 3.24, "r²SCAN+rVV10": 3.28, "rev-vdW-DF2": 3.13}], "agreement": {"margin": 0.1, "all methods": {"on_each_member's_sign": {"agree": 4, "disagree": 0}, "on_each_pair's_order": {"agree": 5, "disagree": 0, "too_close_to_tell": 1}}, "r²SCAN+rVV10 against HSE06": {"on_each_member's_sign": {"agree": 4, "disagree": 0}, "on_each_pair's_order": {"agree": 5, "disagree": 0, "too_close_to_tell": 1}, "mean_difference": 0.03, "mean_absolute_difference_as_percent_of_the_mean_size": 0.8, "mean_absolute_difference_in_changes_between_members_as_percent_of_their_mean_size": 3.2}, "rev-vdW-DF2 against HSE06": {"on_each_member's_sign": {"agree": 4, "disagree": 0}, "on_each_pair's_order": {"agree": 5, "disagree": 0, "too_close_to_tell": 1}, "mean_difference": -0.173, "mean_absolute_difference_as_percent_of_the_mean_size": 4.5, "mean_absolute_difference_in_changes_between_members_as_percent_of_their_mean_size": 14.2}}}, {"quantity": "the (+1/0) level, in eV above the middle of each method's own gap", "methods_and_checks": ["Plane-wave DFT, of single defects or pairs in free-standing monolayers, in cells of 72 to 252 sites at Γ, with no spin–orbit coupling. Each charge's lowest shape and spin was searched for, and charged cells are corrected to a lone defect. HSE06, r²SCAN+rVV10 and rev-vdW-DF2 are relaxed on their own lattices. The screened hybrid, whose exact exchange follows the sheet's screening, is a single point on HSE06's structure. X_Y is X on a site of Y, v a vacancy, ad an adatom and i an interstitial. The levels missed their lab check, by about 15% of the gap against 12 that were measured on substrates, and ordered those no better than chance. HSE06's type of doping was right in 24 of 26 cases. No formation energy was checked against a measurement."], "members": [{"member": "-2%", "note": "HSE06's gap is 2.55 eV.", "HSE06": -1.2, "screened hybrid": -1.2, "r²SCAN+rVV10": -1.17, "rev-vdW-DF2": -1.02}, {"member": "0%", "note": "HSE06's gap is 2.36 eV. At the charge 0, r²SCAN+rVV10 has another shape or spin than HSE06, and rev-vdW-DF2 starts from that.", "HSE06": -1.38, "screened hybrid": -1.27, "r²SCAN+rVV10": -1.23, "rev-vdW-DF2": -1.18}, {"member": "+2%", "note": "No such level was found in or near the gap."}, {"member": "+4%", "note": "No such level was found in or near the gap."}], "agreement": {"margin": 0.1, "all methods": {"on_each_member's_sign": {"agree": 2, "disagree": 0}, "on_each_pair's_order": {"agree": 0, "disagree": 0, "too_close_to_tell": 1}}, "screened hybrid against HSE06": {"on_each_member's_sign": {"agree": 2, "disagree": 0}, "on_each_pair's_order": {"agree": 0, "disagree": 0, "too_close_to_tell": 1}, "mean_difference": 0.055, "mean_absolute_difference_as_percent_of_the_mean_size": 4.3, "mean_absolute_difference_in_changes_between_members_as_percent_of_their_mean_size": 61.1}, "r²SCAN+rVV10 against HSE06": {"on_each_member's_sign": {"agree": 2, "disagree": 0}, "on_each_pair's_order": {"agree": 0, "disagree": 0, "too_close_to_tell": 1}, "mean_difference": 0.09, "mean_absolute_difference_as_percent_of_the_mean_size": 7.0, "mean_absolute_difference_in_changes_between_members_as_percent_of_their_mean_size": 66.7}, "rev-vdW-DF2 against HSE06": {"on_each_member's_sign": {"agree": 2, "disagree": 0}, "on_each_pair's_order": {"agree": 1, "disagree": 0}, "mean_difference": 0.19, "mean_absolute_difference_as_percent_of_the_mean_size": 14.7, "mean_absolute_difference_in_changes_between_members_as_percent_of_their_mean_size": 11.1}}}, {"quantity": "the (0/-1) level, in eV above the middle of each method's own gap", "methods_and_checks": ["Plane-wave DFT, of single defects or pairs in free-standing monolayers, in cells of 72 to 252 sites at Γ, with no spin–orbit coupling. Each charge's lowest shape and spin was searched for, and charged cells are corrected to a lone defect. HSE06, r²SCAN+rVV10 and rev-vdW-DF2 are relaxed on their own lattices. The screened hybrid, whose exact exchange follows the sheet's screening, is a single point on HSE06's structure. X_Y is X on a site of Y, v a vacancy, ad an adatom and i an interstitial. The levels missed their lab check, by about 15% of the gap against 12 that were measured on substrates, and ordered those no better than chance. HSE06's type of doping was right in 24 of 26 cases. No formation energy was checked against a measurement."], "members": [{"member": "-2%", "note": "HSE06's gap is 2.55 eV.", "HSE06": -0.23, "screened hybrid": -0.24, "r²SCAN+rVV10": -0.23, "rev-vdW-DF2": -0.03}, {"member": "0%", "note": "HSE06's gap is 2.36 eV. At the charge 0, r²SCAN+rVV10 has another shape or spin than HSE06, and rev-vdW-DF2 starts from that.", "HSE06": -0.26, "screened hybrid": -0.31, "r²SCAN+rVV10": -0.25, "rev-vdW-DF2": -0.23}, {"member": "+2%", "note": "HSE06's gap is 1.87 eV.", "HSE06": 0.07, "screened hybrid": 0.02, "r²SCAN+rVV10": 0.03, "rev-vdW-DF2": 0.12}, {"member": "+4%", "note": "HSE06's gap is 1.38 eV.", "HSE06": 0.38, "screened hybrid": 0.32, "r²SCAN+rVV10": 0.33, "rev-vdW-DF2": 0.39}], "agreement": {"margin": 0.1, "all methods": {"on_each_member's_sign": {"agree": 2, "disagree": 0, "too_close_to_tell": 2}, "on_each_pair's_order": {"agree": 5, "disagree": 0, "too_close_to_tell": 1}}, "screened hybrid against HSE06": {"on_each_member's_sign": {"agree": 3, "disagree": 0, "too_close_to_tell": 1}, "on_each_pair's_order": {"agree": 5, "disagree": 0, "too_close_to_tell": 1}, "mean_difference": -0.0425, "mean_absolute_difference_as_percent_of_the_mean_size": 18.1, "mean_absolute_difference_in_changes_between_members_as_percent_of_their_mean_size": 6.8}, "r²SCAN+rVV10 against HSE06": {"on_each_member's_sign": {"agree": 3, "disagree": 0, "too_close_to_tell": 1}, "on_each_pair's_order": {"agree": 5, "disagree": 0, "too_close_to_tell": 1}, "mean_difference": -0.02, "mean_absolute_difference_as_percent_of_the_mean_size": 10.6, "mean_absolute_difference_in_changes_between_members_as_percent_of_their_mean_size": 9.9}, "rev-vdW-DF2 against HSE06": {"on_each_member's_sign": {"agree": 2, "disagree": 0, "too_close_to_tell": 2}, "on_each_pair's_order": {"agree": 5, "disagree": 0, "too_close_to_tell": 1}, "mean_difference": 0.0725, "mean_absolute_difference_as_percent_of_the_mean_size": 30.9, "mean_absolute_difference_in_changes_between_members_as_percent_of_their_mean_size": 26.6}}}]}